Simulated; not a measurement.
{"formula": "Ho(C2O4)F·4H2O", "space_group": "C2/c", "property": "electric field gradients and quadrupole couplings", "method": {"name": "r²SCAN+rVV10", "program": "our DFT code", "known_error": "In our tests on 74 crystals, 83 quadrupole couplings of various elements lay typically 10% from the measured ones, and within 25% four times in five, though small ones can be far off."}, "notes": ["The gradients are for atoms at rest. Vzz is the tensor's principal value of largest size. A coupling is the size of eQVzz/h, for the isotope's tabulated quadrupole moment Q (Stone, IAEA, INDC(NDS)-0833, 2021). A site's number counts its element's sites in the structure's order.", "Our tests had no ²H. Where water or a CH₃, NH₃ or NH₄ group turns, a measured coupling is an average, and can be far smaller.", "Any hyperfine field from the 4f moments of Ho is left out.", "The remaining notes are on the crystal's structure and ground state.", "Ho is calculated as trivalent, with its 4f electrons held in the core, so their moment and levels are left out. Its PAW file is pslibrary's, regenerated with an added f projector that was set by agreement with VASP.", "The gap in r²SCAN+rVV10 is usually too narrow, but the 4f levels that are left out, above all Pr's and Tb's, can really lie inside a wide gap, and make the real one narrower still."], "caution": "Some of these results are doubtful; see the notes after them.", "values": {"sites": {"Ho": {"Vzz_1e21_V_per_m2": null}, "H1": {"Vzz_1e21_V_per_m2": 3.89, "asymmetry": 0.12, "isotope": "2H", "quadrupole_coupling_size_MHz": 0.269, "highest_NQR_line_MHz": 0.21}, "H2": {"Vzz_1e21_V_per_m2": 3.89, "asymmetry": 0.14, "isotope": "2H", "quadrupole_coupling_size_MHz": 0.269, "highest_NQR_line_MHz": 0.211}, "H3": {"Vzz_1e21_V_per_m2": 3.49, "asymmetry": 0.1, "isotope": "2H", "quadrupole_coupling_size_MHz": 0.241, "highest_NQR_line_MHz": 0.187}, "H4": {"Vzz_1e21_V_per_m2": 3.06, "asymmetry": 0.11, "isotope": "2H", "quadrupole_coupling_size_MHz": 0.211, "highest_NQR_line_MHz": 0.164}, "C": {"Vzz_1e21_V_per_m2": 3.78, "asymmetry": 0.28}, "O1": {"Vzz_1e21_V_per_m2": -15.7, "asymmetry": 0.69, "Vzz_axis": "at 90° to the line to its nearest atom, an H", "isotope": "17O", "quadrupole_coupling_size_MHz": 9.74, "highest_NQR_line_MHz": 2.71}, "O2": {"Vzz_1e21_V_per_m2": -11.5, "asymmetry": 0.61, "Vzz_axis": "at 87° to its shortest bond (to C)", "isotope": "17O", "quadrupole_coupling_size_MHz": 7.12, "highest_NQR_line_MHz": 2.01}, "O3": {"Vzz_1e21_V_per_m2": -12.2, "asymmetry": 0.84, "Vzz_axis": "at 89° to the line to its nearest atom, an H", "isotope": "17O", "quadrupole_coupling_size_MHz": 7.53, "highest_NQR_line_MHz": 2.04}, "O4": {"Vzz_1e21_V_per_m2": -11.3, "asymmetry": 0.62, "Vzz_axis": "at 88° to its shortest bond (to C)", "isotope": "17O", "quadrupole_coupling_size_MHz": 6.99, "highest_NQR_line_MHz": 1.97}, "F": {"Vzz_1e21_V_per_m2": 4.93, "asymmetry": 0.61}}}, "structure": {"cell": {"a": 12.103, "b": 11.33, "c": 8.167, "beta": 132.26}, "sites": [["Ho", "4e", 0, 0.0629, 0.25], ["H", "8f", 0.0214, 0.3169, 0.9905], ["H", "8f", 0.1142, 0.245, 0.9626], ["H", "8f", 0.2183, 0.0905, 0.1191], ["H", "8f", 0.2322, 0.3982, 0.0186], ["C", "8f", 0.2148, 0.2783, 0.5416], ["O", "8f", 0.1079, 0.3228, 1.0054], ["O", "8f", 0.1012, 0.2291, 0.4862], ["O", "8f", 0.1827, 0.0856, 0.9705], ["O", "8f", 0.2229, 0.1304, 0.3431], ["F", "4a", 0, 0, 0]], "relaxed_in": "r²SCAN+rVV10", "starting_structure": "a calculated one from the Materials Project"}, "ground_state": {"method": "r²SCAN+rVV10", "program": "our DFT code", "energy_above_hull_meV_per_atom": 43, "magnetic_order_without_4f_moments": "none"}, "notes_on_the_results": {"notes": ["In 10²¹ V/m², Vzz comes out as −12.6 (asymmetry 0.37) at Ho. That isn't given as a value, since the 4f electrons are frozen as a round shell, which leaves out their own gradient.", "By Löwdin's projections, O1's p orbital along the axis of Vzz holds 1.97 electrons, and the two across it 1.56 each on average; O2's p orbital along the axis of Vzz holds 1.79 electrons, and the two across it 1.51 each on average; O3's p orbital along the axis of Vzz holds 1.89 electrons, and the two across it 1.58 each on average. These counts move charge from anions to cations, so they compare only between sites with like neighbours, and to about 0.03 electron. In our tests such counts followed large changes of a gradient, but not always those of about 10%.", "Where the asymmetry is near 1, Vzz's sign and axis say little.", "The remaining notes are on the crystal's structure and ground state.", "The crystal's relaxation moved far from the starting structure."]}, "run_times": {"this_property": ["Our DFT code, r²SCAN+rVV10 single point with electric field gradients (40 atoms, 96 k-points): 24 s on 16 vCPUs (AMD EPYC).", "Our DFT code, r²SCAN+rVV10 single point (40 atoms, 96 k-points): 36 s on 16 vCPUs (AMD EPYC).", "Together these used 16 vCPU-minutes."]}}